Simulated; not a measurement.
{"formula": "Hf2Al3C4", "space_group": "P6_3/mmc", "property": "Bader charges", "method": {"name": "r²SCAN, with Bader's analysis of the density", "program": "our DFT code", "known_error": "In our tests on over 100 crystals, our DFT code's and VASP's mean charges of an element differed by 0.01 e in the median, and by about 0.3 e at most, in perchlorates, where our DFT code's match a calculation with all the electrons."}, "notes": ["Sites are numbered by element in the order of the structure's list, and are given only where an element's atoms differ by 0.05 e or more.", "A Bader charge is not an oxidation state: in a salt it's usually smaller, and in an alloy it also counts how the atoms share the space.", "Our own script averages the atoms' charges, and gives any maximum of the density on a bond between two like atoms of a non-metal or metalloid to those atoms.", "Electrons between the atoms, as in an electride, count as an atom's unless the density has a maximum there.", "The values leave out spin–orbit coupling."], "values": {"mean_charges_e": {"Hf": 2.0, "Al": 2.38, "C": -2.78}, "charges_of_unlike_sites_e": {"C1": -2.22, "C2": -3.24, "C3": -2.84}, "mean_basin_volumes_Å3": {"Hf": 11.5, "Al": 4.1, "C": 17.5}}, "structure": {"cell": {"a": 3.324, "c": 22.055}, "sites": [["Hf", "4f", "1/3", "2/3", 0.5578], ["Al", "2c", "1/3", "2/3", 0.25], ["Al", "4e", 0, 0, 0.1588], ["C", "2a", 0, 0, 0], ["C", "2b", 0, 0, 0.25], ["C", "4f", "1/3", "2/3", 0.1273]], "relaxed_in": "r²SCAN", "starting_structure": "a calculated one from the Materials Project"}, "ground_state": {"method": "r²SCAN", "program": "our DFT code", "energy_above_hull_meV_per_atom": 0, "magnetic_order": "none"}, "run_times": {"this_property": ["Our DFT code, r²SCAN single point with Bader charges (18 atoms, 675 k-points): 17 s on 16 vCPUs (AMD EPYC)."]}}